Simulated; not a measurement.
{"formula": "Sr2GaSbO6", "space_group": "I4/m", "property": "point defect", "of": {"defect": "Ga on Sr's site"}, "method": {"name": "r²SCAN supercell at one k-point, searched from several starting structures in PBEsol, relaxed in VASP, given its energies by single points in our DFT code, corrected for its size, and set against HSE06's band edges", "program": "VASP 6.6.1 for the supercells' structures, with our DFT code for their energies, our DFT code for the band edges and the permittivity, and pydefect 0.10.1 for the correction", "known_error": "This sort of defect wasn't checked systematically, but donors' levels deeper than 0.1 eV were 0.4 eV from measured ones on average, and anion vacancies' 0.6 eV; formation energies were 0.5 eV off for Schottky and Frenkel pairs, nearly all in halides, and a like calculation of neutral oxygen vacancies was 0.8 eV off. All those tests but the oxygen vacancies' had VASP's energies for the supercells, and not our DFT code's. The cells weren't relaxed again in our DFT code, which would usually change the energies only slightly."}, "notes": ["Charges from +1 to −1 were calculated, in a supercell of 60 atoms whose images lie 9.6 Å apart. There, at one mean-value k-point, away from Γ, VASP relaxed 13 defect structures with PBEsol, and then, with r²SCAN, the best at each charge that the defect held. A relaxation stops, often at its first step in the second functional, once it is predicted to gain under 4 meV more in the first or 8 meV in the second, and that gain is counted. One that runs out of steps may have up to 50 meV left. The size correction (after Kumagai and Oba) uses a static permittivity of 17.3 to 17.6 by axis.", "O₂ is taken as no richer than at 1000 K and 1 bar, and all else is at 0 K.", "The remaining notes are on the crystal's structure and ground state.", "The gap in r²SCAN is typically 20 to 30% too narrow, by our tests."], "caution": "Some of these results are doubtful; see the notes after them.", "values": {"host_band_gap_eV": 3.23, "stable_charges": [1, 0], "further_charges_may_be_stable": true, "transition_levels": [{"charges": "+1/0", "above_valence_band_eV": null, "below_conduction_band_eV": null}], "formation_energy_with_fermi_level_at_valence_band_top_eV": {"+1": 0.51, "0": null, "-1": 6.69}, "formation_energy_with_fermi_level_in_mid_gap_eV": 2.13, "growth_for_these_energies": {"favours_the_defect": "most", "chemical_potentials_from_elements_at_0_K_eV": {"Ga": -1.69, "Sr": -4.07}, "in_equilibrium_with": ["solid Sr₂Sb₂O₇ from the Materials Project", "solid SrGa₂O₄ from the Materials Project", "solid Sr₂Sb₂O₅ (structure by analogy)"]}, "opposite_growth": {"chemical_potentials_from_elements_at_0_K_eV": {"Ga": -3.95, "Sr": -5.01}, "in_equilibrium_with": ["O₂ gas at 1000 K and 1 bar", "solid Sr₆Sb₂O₁₁ (structure by analogy)"], "adds_to_formation_energy_eV": 1.32}, "unpaired_electrons": {"+1": 0, "0": 1}}, "structure": {"cell": {"a": 5.535, "c": 7.961}, "sites": [["Sr", "4d", 0, 0.5, 0.25], ["Ga", "2a", 0, 0, 0], ["Sb", "2b", 0, 0, 0.5], ["O", "4e", 0, 0, 0.2513], ["O", "8h", 0.2151, 0.2847, 0]], "relaxed_in": "r²SCAN", "starting_structure": "a calculated one from the Materials Project"}, "ground_state": {"method": "r²SCAN", "program": "our DFT code", "energy_above_hull_meV_per_atom": 0, "magnetic_order": "none"}, "notes_on_the_results": {"notes": ["Aligned by the mean electrostatic potential, HSE06's valence-band top lies 0.84 eV below r²SCAN's, and its conduction-band bottom 0.22 eV above r²SCAN's, whose gap is 2.18 eV with the supercell's settings. These values leave out spin–orbit coupling, which hardly changes the ground state's gap. Unless it is said below, a deep level stays put while those edges move, so its depth changes by that edge's shift.", "The formation energies and levels are from single points in our DFT code with r²SCAN, at the same k-point, on the structures that VASP relaxed: the perfect cell's and the defect's at charges of +1, 0 and −1, and also as the trapped electron distorts it. The elements' energies are our DFT code's too, as the chemical potentials are. The structures, the spins, the orbitals that decide which states count and the relaxation that follows a capture are VASP's. So are r²SCAN's own gap and band edges above.", "It isn't known whether the defect can turn negative.", "At a charge of +1, it has 5 O at 1.96 to 2.04 Å, where Sr had 12 O at 2.61 to 2.99 Å (of which 7 O are now 3.18 to 3.66 Å away), and lies 1.0 Å off the site. At a charge of 0 the defect has the localised electron. 51% of its orbital is on one Ga, with 34% in all on four O nearby. The Ga's 5 bonds to O, of 1.96 to 2.04 Å, lengthen by between 0.14 and 0.25 Å. The Ga moves 0.32 Å relative to those neighbours.", "At a charge of −1 it or the atoms near it can rearrange, but the best such structure that was found misses being stable by 0.24 eV where it comes nearest: it has 12 O at 2.56 to 3.11 Å, where Sr had 12 O at 2.61 to 2.99 Å.", "The following capture's numbers are only for information, and aren't settled, since the energy of one of its two charges isn't. At a charge of 0 the defect can capture a hole from the valence-band top, which frees 2.70 eV. The atoms then move, by 3.0 amu^½ Å in mass-weighted distance, and give 1.47 eV to phonons, so the emission peaks at 1.24 eV. Of that relaxation, 0.43 eV is the correction for the cell's size, mostly for the ions' polarisation beyond it. The motion and its forces are only those within the cell. By the forces that set off that motion, the phonons' mean energy is 45 meV, and so the Huang–Rhys factor is 33. That makes the band 0.60 eV wide at half its height in the cold, and 0.72 eV at 300 K. The two states' parabolas cross 0.26 eV up, which is the classical barrier to capture without light. Any error in HSE06's gap passes into these energies.", "At a charge of 0 the electron is loosely trapped. In our tests such ones came out up to 1.1 eV deeper than in HSE06, so that charge's energy and levels aren't settled.", "These numbers aren't settled, and are only for information. With the Fermi level at the valence-band top, the formation energy came out at 3.21 eV at a charge of 0. A localised carrier's energy is from an orbital of the distorted cell without it, and moves with its band edge from r²SCAN to HSE06. Counted from the valence-band top, the runs put the level (+1/0) at 2.70 eV.", "Only the nearest neighbours are listed, so longer bonds may be left out. HSE06 often makes so wide a gap too narrow, by a few tenths of an eV or, in the widest, by over 2 eV, so levels may lie further from one edge or both than is given, and one just inside the true gap may be missed. The edges' error also passes into the formation energies of charged states, and of those with a shallow or localised carrier."]}, "run_times": {"this_property": ["Our DFT code, HSE06 single point with band energies (10 atoms, 4×4×4 k-mesh, bands at 2 k-points): 12 s on 16 vCPUs (AMD EPYC).", "Our DFT code, r²SCAN single point with band energies, 2 runs (10 atoms, 6×6×6 k-mesh): 12 s (bands at 4 k-points) and 19 s (bands at 16 k-points) on 4 vCPUs (Intel Xeon).", "Our DFT code, r²SCAN DFPT Γ-point phonons, permittivity and Born charges with their ground state (10 atoms, 5×5×5 k-mesh, further k-points of its own for the field's response): 45 s on 4 vCPUs (AMD EPYC 9R45).", "pydefect, finite-size charge corrections, 16 runs: 2 to 4 s each on 4 vCPUs (AMD EPYC), summing to 44 s.", "Our DFT code, r²SCAN single point, 5 runs (60 atoms, 1 k-point): from 25 s to 54 s (spin-polarised) on 4 vCPUs (Intel Xeon), summing to 2.9 min.", "Its runs, timed or not, include those on the perfect crystal, and any on an element, but not those behind its hull of competing phases."]}}